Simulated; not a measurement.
{"formula": "Rb3MnNp2Te6", "space_group": "C2/m", "property": "magnetic ground state among collinear orders", "method": {"name": "r²SCAN+rVV10", "program": "dft", "known_error": "On compounds of Ce, Yb and the actinides in our tests, it told rightly whether a magnet has a net moment or is an antiferromagnet in 29 of 41, and gave moments to 30 of 43 that have no magnetic order."}, "notes": ["The moments are spins alone, and a site's is that within a sphere whose radius is about 0.4 of its atom's shortest bond.", "A label such as Te1 counts that element's sites, in the structure's order.", "The values with spin–orbit coupling rest on a further run, with no atom moved and the spins started along c. All the others leave it out. A small change in an actinide's spin doesn't show that the coupling matters little.", "The polarisation is averaged over about 0.1 eV.", "A partly filled 5f shell has several states in r²SCAN, and a calculation can end in one that is up to 0.1 eV per atom above the lowest, with another gap and another ranking of the magnetic orders. In our tests, r²SCAN's volumes for metals with moments on uranium, plutonium or americium ran from 6% too small to 15% too large.", "The moments on neptunium are the spins alone, without the orbital moment, which opposes the spin and is usually as large or larger. The real moments on neptunium, and their order, may be quite different, and in many such metals they vanish.", "r²SCAN+rVV10 can give a metal moments that are too large, or that the real one lacks, and can choose the wrong order."], "caution": "Some of these results are doubtful; see the notes after them.", "values": {"magnetic_order": "ferromagnetic", "kind_of_order_is_decided_in_this_method": false, "net_moment_μB_per_formula_unit": 12.0, "magnetisation_T": 0.32, "site_moments_μB": {"Mn": 4.52, "Np": 3.68, "Te1": -0.07, "Te2": -0.07}, "spin_polarisation_at_fermi_level_percent": 100, "whole_band_gap_of_the_insulating_spin_eV": 2.1, "with_spin_orbit": {"sizes_of_spin_moments_μB": {"Mn": 4.52, "Np": 3.48}, "net_spin_moment_μB_per_formula_unit": 11.77}, "without_it_on_the_same_k_points": {"sizes_of_spin_moments_μB": {"Mn": 4.51, "Np": 3.68}, "net_spin_moment_μB_per_formula_unit": 12.0}, "list_of_orders": [{"order": "parallel spins", "energy_meV_per_magnetic_atom": 0}, {"order": "spins opposed in none of the Np–Np pairs at 4.47 Å, none of the Mn–Np pairs at 4.49 Å and half at 8.79 Å", "energy_meV_per_magnetic_atom": 0.1}, {"order": "spins opposed in none of the Np–Np pairs at 4.47 Å, none of the Mn–Np pairs at 4.49 Å and all at 8.79 Å", "energy_meV_per_magnetic_atom": 0.1}, {"order": "Mn opposed to Np (spins opposed in none of the Np–Np pairs at 4.47 Å, all of the Mn–Np pairs at 4.49 Å and all at 8.79 Å)", "energy_meV_per_magnetic_atom": 34}, {"order": "spins opposed in all of the Np–Np pairs at 4.47 Å, 2/3 of the Mn–Np pairs at 4.49 Å and half at 8.79 Å", "energy_meV_per_magnetic_atom": 36}]}, "structure": {"cell": {"a": 7.767, "b": 13.463, "c": 8.796, "beta": 107.2}, "sites": [["Rb", "2a", 0, 0, 0], ["Rb", "4g", 0, 0.3296, 0], ["Mn", "2d", 0, 0.5, 0.5], ["Np", "4h", 0, 0.1661, 0.5], ["Te", "4i", 0.2453, 0, 0.6992], ["Te", "8j", 0.2257, 0.3397, 0.6967]], "relaxed_in": "r²SCAN+rVV10", "starting_structure": "a calculated one from the Alexandria database"}, "ground_state": {"method": "r²SCAN+rVV10", "program": "dft", "energy_above_hull_meV_per_atom": 59}, "notes_on_the_results": {"notes": ["By their coarse meshes of k-points, the list's energies can be several meV off.", "The magnetic order is undecided, since the lowest states are too close to rank with confidence. One of them has opposed spins and no net moment, and the values are for another.", "This is the lowest state found from 12 collinear starts. The list's distances and energies, per Mn or Np atom, are from rougher runs with fewer k-points, on the structure relaxed from parallel spins. With the full k-points, and relaxed only where that promised a gain, the best other state of short period (spins opposed in none of the Np–Np pairs at 4.47 Å, none of Mn–Np at 4.49 Å and all at 8.79 Å) lies 0.1 meV per Mn or Np atom higher. An order that turns over less often, as with two layers up and two down, or unevenly, as with one spin in four, lies closer to parallel spins, at 0.0 meV per Mn or Np atom with the full k-points, but isn't counted as the best other state. The list leaves out further states, from +34 up.", "The ground state's Fermi level lies about 0.5 eV below a gap of about 0.8 eV, with 1 hole between them for every 12 atoms. It is a half-metal, with its gap in the minority spin. DFT can miss strong correlation in the 5f bands of neptunium, so the real states at the Fermi level may be quite different."]}}